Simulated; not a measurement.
{"formula": "TlAcNb2O7", "space_group": "P4/mmm", "property": "band gap", "method": {"name": "HSE06, without phonons or spin–orbit coupling, but for the values that name the coupling", "program": "dft", "known_error": "In our tests on 25 oxides of early transition metals to which it gave 2 to 4 eV, HSE06 missed the measured gap, mostly an edge of absorption, by 0.4 eV on average, and was usually too wide."}, "notes": ["The change that spin–orbit coupling makes to the gap is from HSE06 made self-consistent with it."], "values": {"band_gap_eV": 3.09, "gap_type": "indirect", "valence_top_at": "A", "conduction_bottom_at": "Z", "least_direct_gap_eV": 3.33, "least_direct_gap_at": "Z", "band_gap_with_spin_orbit_eV": 2.98, "least_direct_gap_with_spin_orbit_eV": 3.17}, "structure": {"cell": {"a": 3.895, "c": 11.245}, "sites": [["Tl", "1a", 0, 0, 0], ["Ac", "1b", 0, 0, 0.5], ["Nb", "2h", 0.5, 0.5, 0.2891], ["O", "1d", 0.5, 0.5, 0.5], ["O", "2h", 0.5, 0.5, 0.1316], ["O", "4i", 0, 0.5, 0.3268]], "relaxed_in": "r²SCAN", "starting_structure": "a calculated one from the Alexandria database"}, "ground_state": {"method": "r²SCAN", "program": "dft", "energy_above_hull_meV_per_atom": 25, "band_gap_eV": 2.07, "band_gap_with_spin_orbit_eV": 1.96, "magnetic_order": "none"}, "run_times": {"this_property": ["HSE06 single point with band energies, 2 runs (11 atoms): 9 s (18 k-points, bands at 1 k-point) and 22 s (50 k-points, bands at 4 k-points) on 16 vCPUs (Intel Xeon).", "HSE06+SOC single point with band energies (11 atoms, 18 k-points, bands at 1 k-point): 1.9 min on 32 vCPUs (Intel Xeon).", "Together these used 70 vCPU-minutes."]}}